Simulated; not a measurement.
{"formula": "Cs2RbPdO2", "space_group": "Pnnm", "property": "effective masses", "method": {"name": "r²SCAN+rVV10 without spin–orbit coupling or phonons, as the bare bands' conductivity masses, averaged over each edge's carriers at 300 K", "program": "The DFT code and BoltzTraP2 26.3.1"}, "notes": ["A carrier's mass is the harmonic mean over directions.", "The distance to the next band is the least at one k-point, among the states within 0.1 eV of the edge.", "The masses are averaged over magnetic domains.", "The moments are held in their order, which a real crystal may have lost at 300 K. Another order, even of nearly the same energy, can halve or double a heavy mass.", "Values are capped at 50 mₑ. A heavier mass is only rough, and the interpolation's noise can make it far too light.", "The remaining notes are on the crystal's structure and ground state.", "Without a U, the gap in r²SCAN+rVV10 of a compound with moments on an open d shell can be several times too narrow.", "r²SCAN+rVV10 can choose the wrong magnetic order, or give one to a crystal that really has none."], "caution": "Some of these results are doubtful; see the notes after them.", "structure": {"cell": {"a": 6.235, "b": 11.362, "c": 4.507}, "sites": [["Cs", "4g", 0.3899, 0.2368, 0], ["Rb", "2a", 0, 0, 0], ["Pd", "2c", 0, 0.5, 0], ["O", "4g", 0.2515, 0.6016, 0]], "relaxed_in": "r²SCAN+rVV10", "starting_structure": "a calculated one from the Alexandria database"}, "values": {"electron_mass_mₑ": 12, "electron_masses_by_direction_mₑ": {"along a": 7.1, "along c": 9.6, "along b": "over 50"}, "electron_density_of_states_mass_mₑ": 11, "effective_density_of_conduction_states_at_300_K_per_cm3": 9.7e+20, "distance_to_the_next_conduction_band_of_its_spin_eV": 0.0, "hole_mass_mₑ": 7.1, "hole_masses_by_direction_mₑ": {"along a": 4.9, "along c": 6.2, "along b": 19}, "hole_density_of_states_mass_mₑ": 9.1, "effective_density_of_valence_states_at_300_K_per_cm3": 6.9e+20, "distance_to_the_next_valence_band_of_its_spin_eV": 0.0}, "ground_state": {"method": "r²SCAN+rVV10", "program": "dft", "energy_above_hull_meV_per_atom": 77, "magnetic_order": "antiferromagnetic"}, "notes_on_the_results": {"notes": ["Electrons: 7.07 mₑ along a, 9.61 along c and 370 along b, with a harmonic mean of 12.1. Their density-of-states mass, with all bands and valleys, is 11.4 mₑ. Two bands of one spin meet at the edge, to within 5 meV.", "The gap of these bands, 0.26 eV, is well under HSE06's, 1.74, but HSE06 can overstate the gaps of such compounds, so either may be the nearer.", "The real crystal may be a metal, without these band edges.", "The magnetic cell is twice as large as the crystal's primitive cell. That folds the bands, so the next band can be the same one, brought from another wavevector."], "on_the_method": {"known_error": "We have no test on magnets or on bands as narrow as its electrons' and holes', whose masses depend strongly on the functional, and whose real carriers often hop as small polarons."}}, "run_times": {"this_property": ["r²SCAN+rVV10 single point with band energies, 6 runs (24 atoms, 144 k-points, spin-polarised): from 78 s (bands at 12 k-points) to 6.0 min (bands at 320 k-points) on 16 vCPUs, summing to 19 min.", "BoltzTraP2, band interpolation and Boltzmann transport (24 atoms, 12 bands, 223 irreducible k-points): 4 s on 4 vCPUs (Intel Xeon).", "Together these used 5.1 vCPU-hours."]}}